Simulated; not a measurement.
{"formula": "Ca2N", "space_group": "R-3m", "property": "electric field gradients and quadrupole couplings", "method": {"name": "r²SCAN+rVV10", "program": "dft", "known_error": "In our tests on 74 crystals, 83 quadrupole couplings of various elements lay typically 10% from the measured ones, and within 25% four times in five, though small ones can be far off."}, "notes": ["The gradients are for atoms at rest. Vzz is the tensor's principal value of largest size. A coupling is the size of eQVzz/h, for the isotope's tabulated quadrupole moment Q (Stone, IAEA, INDC(NDS)-0833, 2021)."], "caution": "Some of these results are doubtful; see the notes after them.", "structure": {"cell": {"a": 3.58, "c": 19.205}, "sites": [["Ca", "6c", 0, 0, 0.2685], ["N", "3a", 0, 0, 0]], "relaxed_in": "r²SCAN+rVV10", "starting_structure": "a measured one from the Crystallography Open Database"}, "values": {"sites": {"Ca": {"Vzz_1e21_V_per_m2": 0.71, "asymmetry": 0.0, "isotope": "43Ca", "quadrupole_coupling_size_MHz": 0.702, "highest_NQR_line_MHz": 0.15}, "N": {"Vzz_1e21_V_per_m2": 1.39, "asymmetry": 0.0, "Vzz_axis": "along c", "isotope": "14N", "quadrupole_coupling_size_MHz": 0.685, "highest_NQR_line_MHz": 0.514}}}, "ground_state": {"method": "r²SCAN+rVV10", "program": "dft", "energy_above_hull_meV_per_atom": 0, "magnetic_order": "none"}, "notes_on_the_results": {"notes": ["By Löwdin's projections, N's p orbital along the axis of Vzz holds 1.44 electrons, and the two across it 1.46 each on average. These counts move charge from anions to cations, so they compare only between sites with like neighbours, and to about 0.03 electron. So small an imbalance says little about the gradient.", "At Ca, a coarser mesh of k-points may change the gradient by up to a quarter, or by 0.04 × 10²¹ V/m² where it is small."]}, "run_times": {"this_property": ["r²SCAN+rVV10 single point with electric field gradients, 2 runs (3 atoms): 5 s (6,250 k-points) and 6 s (16,384 k-points) on 16 vCPUs (AMD EPYC).", "r²SCAN+rVV10 single point (3 atoms, 3,200 k-points): 14 s on 4 vCPUs (Intel Xeon).", "Together these used 3.9 vCPU-minutes."]}}